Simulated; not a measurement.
{"formula": "La2CoN", "space_group": "Immm", "property": "magnetocrystalline anisotropy and orbital moments", "method": {"name": "r²SCAN with spin–orbit coupling, in the projected form, by second variation, summed by tetrahedra", "program": "dft", "known_error": "On 20 ferromagnetic metals in our tests, given their measured structures and orders, it had the measured easy direction for 16 and the anisotropy constant within a factor of two for 10, but another order can reverse its sign. r²SCAN has no unique form for spins that can tilt. On 60 random magnets with small cells, in the DFT code but with smearing, older PAW data and coarser k-meshes, the spin–orbit part in its multicollinear form, which we trust less, differed from the projected form's by a median of 21%, and had the other sign for 6. In the projected form, second variation came within 10% of self-consistent runs for 56 of the 58 of those that had both."}, "notes": ["The anisotropy is for 0 K, and includes the dipolar energy. We haven't tested the orbital moments against measurements.", "The remaining notes are on the crystal's structure and ground state.", "A non-collinear magnetic order, of which none was calculated, may be lower.", "r²SCAN+rVV10 can give a metal moments that are too large, or that the real one lacks, and can choose the wrong order.", "r²SCAN puts the magnetic metals Cr, Fe and Co too low in energy beside many of their compounds, so this crystal's energy above the hull may be too high."], "caution": "The crystal's structure or ground state is in some doubt; see the notes after the results.", "values": {"anisotropy_constant_MJ_per_m3": 0.22, "anisotropy_energy_meV_per_magnetic_atom": 0.13, "easy_axis": "[0 1 0.01]", "hard_axis": "[0 −0.18 1]", "direction_is_clear_of_the_k_point_error": true, "orbital_moments_μB": {"spins along [0 1 0.01]": {"La": -0.003, "Co": 0.062, "N": 0.002}, "spins along a": {"La": -0.002, "Co": 0.071, "N": -0.002}}}, "structure": {"cell": {"a": 3.654, "b": 3.71, "c": 14.1}, "sites": [["La", "4i", 0, 0, 0.3789], ["Co", "2a", 0, 0, 0], ["N", "2b", 0, 0.5, 0.5]], "relaxed_in": "r²SCAN+rVV10", "starting_structure": "a calculated one from the Alexandria database"}, "ground_state": {"method": "r²SCAN+rVV10", "program": "dft", "energy_above_hull_meV_per_atom": 137, "magnetic_order": "antiferromagnetic"}, "notes_on_the_results": {"notes": ["In the calculated order, spins are parallel out to 3.65 Å, and opposed in all of the Co–Co pairs at 3.71 Å and in all at 5.21 Å. The real crystal's pattern can be another.", "Spin–orbit coupling is added to the collinear state by second variation. In r²SCAN the spin moments within atomic spheres are Co ±1.40, N ±0.10 μB.", "The easiest direction is [0 1 0.01]. Spins along a cost 0.128 meV per magnetic atom more, and along [0 −0.18 1], the hardest, 0.162. The barrier between the first two is K = 0.215 MJ/m³, to within about 0.006 from the k-points and how they are summed. The order has less symmetry than the crystal, and this is for the domain whose spins are reversed by the shortest step along [1 1 −1] and kept by that along [111].", "In meV per magnetic atom, the energy along a less that along [0 1 0.01] is made of +0.149 from spin–orbit coupling in second variation with smearing, −0.002 from removing the smearing and −0.019 from the dipolar fields between the atoms (without a sample's shape). Half the change in each element's spin–orbit energy is La +0.067, Co +0.070, N +0.012. That splits what two elements cause together equally between them, and would add up to the first part if second order were exact.", "Orbital moments are means over a site's atoms, projected on orthogonalised (Löwdin) atomic orbitals, in second variation, and positive where parallel to the atom's spin.", "The dipolar part is summed over the spin density of the run without spin–orbit coupling. It leaves out each atom's field on itself, taking an atom to be all the points that lie nearest to it. With touching spheres as the atoms, it would be −0.020 meV per magnetic atom, in place of −0.019.", "In its projected form, r²SCAN sees the spin density only along the direction that is being tested, so a tilt of the spins away from that direction has no exchange field.", "The finest k-mesh has 1,800 points. The directions' energies are summed on it by tetrahedra, which have no smearing but converge more slowly with the k-mesh. The density, the spin and orbital moments and the elements' shares have a Gaussian smearing of 0.1 eV. The PAW data and the cutoff, of 561 eV, are the defaults of the DFT code.", "The remaining notes are on the crystal's structure and ground state.", "In its magnetic order, a distortion strains the crystal by up to 0.5% and shifts atoms by up to 0.01 Å, which is averaged out in the structure that is given."]}, "run_times": {"this_property": ["r²SCAN single point (8 atoms, 225 k-points, spin-polarised): 51 s on 4 vCPUs (Intel Xeon).", "NumPy and SciPy, dipolar sum over the spin density: 3 s on 4 vCPUs (Intel Xeon).", "r²SCAN single point with force-theorem magnetic anisotropy, continued from the converged state (8 atoms, 225 k-points, 1,800-point k-mesh for the non-self-consistent bands, spin-polarised): 6.5 min on 4 vCPUs (Intel Xeon).", "Together these used 30 vCPU-minutes."]}}